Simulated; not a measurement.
{"formula": "SrPdF4", "space_group": "I4/mcm", "property": "vacancy", "of": {"defect": "Sr vacancy", "charge": 0}, "method": {"name": "r²SCAN supercell, relaxed in a fixed cell", "program": "dft", "known_error": "In 25 pure metals the vacancy's energy was 0.3 eV from the measured one on average and up to 1.1 eV off, and five vacancies other than O's in compounds with a gap were 0.2 to 1.1 eV too low; no alloy or metallic compound was checked, and of magnetic compounds only two oxides, whose O vacancies were 0.3 and 0.9 eV too high."}, "notes": ["It is in a supercell of 60 atoms that repeats every 10.6 Å.", "In the compound the chemical potential of Sr is at most its element's, and wherever it is lower, the vacancy costs less by as much.", "Only the neutral defect was calculated, though in a crystal with a gap a charged one may cost less.", "The remaining notes are on the crystal's structure and ground state.", "In our tests on compounds of Rh, Ir, Pd, Pt or Au with oxygen or a halogen, the gap in r²SCAN was typically 30 to 50% narrower than HSE06's, which may itself be too wide."], "caution": "Some of these results are doubtful; see the notes after them.", "structure": {"cell": {"a": 5.826, "c": 10.68}, "sites": [["Sr", "4a", 0, 0, 0.25], ["Pd", "4d", 0, 0.5, 0], ["F", "16l", 0.1699, 0.6699, 0.1318]], "relaxed_in": "r²SCAN", "starting_structure": "a calculated one from the Materials Project"}, "values": {"formation_energy_with_its_atom_put_in_its_element_eV": 10.36, "the_same_with_no_atom_moved_eV": 11.37, "element_as": "fcc Sr (space group Fm-3m, ferromagnetic in r²SCAN, unlike the real metal; the moments lower that metal by about 8 meV per Sr atom)", "change_of_net_moment_muB": null}, "ground_state": {"method": "r²SCAN", "program": "dft", "energy_above_hull_meV_per_atom": 0, "magnetic_order": "none"}, "notes_on_the_results": {"notes": ["Relaxing moves the nearest atoms: 8 F by 0.21 Å outwards on average.", "It has no moment. A state with 2.0 μB lies 0.14 eV lower in this cell. It was set aside, since it lies higher once each has its estimated correction for band filling. That estimate is rough for such a vacancy, so its moment is unsure. The crystal's gap in r²SCAN is 1.68 eV, and the vacancy leaves 2.0 holes in the valence band or near it. Electrons or holes crowd the band of so small a cell, and an estimate of that, 0.38 eV, has been taken off the energy. Even so, the vacancy's energy can lie 0.5 eV from a lone one's.", "Many real oxides, nitrides and halides trap a hole on one or two anions beside a cation's vacancy, and a functional without exact exchange tends to spread it. So such a vacancy's empty levels may lie much deeper in the gap, and nothing here shows that it is a shallow acceptor.", "A learned potential (PET-OMat) gave DFT its first guess, and found no other low minimum by pushing the atoms around this vacancy. Three further starting structures for DFT had a new bond between two of the vacancy's anions. Those gave no clearly lower form."]}, "run_times": {"this_property": ["The learned potential PET-OMat, relaxations of a supercell with a vacancy (59 atoms, 1 defect position): 55 s on 16 vCPUs (AMD EPYC).", "r²SCAN relaxation in a fixed cell, 9 runs (2×2×2 k-mesh): from 15 s (60 atoms, 4 steps) to 59 s (59 atoms, 9 steps) on 16 vCPUs (AMD EPYC), summing to 5.5 min.", "r²SCAN single point, 9 runs (59 atoms): from 20 s (3×3×3 k-mesh) to 45 s (2×2×2 k-mesh, spin-polarised) on 16 vCPUs (AMD EPYC), summing to 5.1 min.", "r²SCAN single point, 3 runs: from 6 s (12 atoms, 40 k-points) to 38 s (59 atoms, 2×2×2 k-mesh) on 4 vCPUs (AMD EPYC), summing to 54 s.", "Together these used 3.1 vCPU-hours.", "Its runs, timed or not, include those on the perfect crystal, but not any shared ones behind its element's energy."]}}